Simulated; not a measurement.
{"formula": "BaCdGeS4", "space_group": "Fdd2", "property": "spin–orbit splittings at the band edges", "method": {"name": "r²SCAN with spin–orbit coupling", "program": "dft", "known_error": "In our tests on 11 semiconductors with no atom heavier than tellurium, r²SCAN's split-off energies were typically 5% under the measured ones (in Carrier and Wei, arXiv:cond-mat/0403409), while its gaps are usually too narrow, and its spin splittings have had only one test against measurement (Sakano et al., arXiv:1205.3005)."}, "notes": ["The bands, and so the gap, were made self-consistent with spin–orbit coupling, with no atom moved.", "The remaining notes are on the crystal's structure and ground state.", "The gap in r²SCAN+rVV10 is typically 20 to 30% too narrow, by our tests."], "values": {"r²SCAN_gap_without_the_coupling_eV": 3.08, "r²SCAN_gap_with_the_coupling_eV": 3.05, "valence_top_at": "Γ", "conduction_bottom_at": "Γ", "valence_spin_splitting_meV": 0, "valence_spin_splitting_coefficient_α_eV_Å": "under 0.05", "conduction_spin_splitting_meV": 0, "conduction_spin_splitting_coefficient_α_eV_Å": "under 0.05"}, "measured": ["Measured: band gap 2.58 eV (orthorhombic)."], "structure": {"cell": {"a": 21.247, "b": 21.713, "c": 12.798}, "sites": [["Ba", "8a", 0, 0, 0], ["Ba", "8a", 0, 0, 0.4887], ["Ba", "16b", 0.0035, 0.2483, 0.9942], ["Cd", "16b", 0.0761, 0.3747, 0.2798], ["Cd", "16b", 0.1123, 0.3762, 0.7503], ["Ge", "16b", 0.0664, 0.1253, 0.2067], ["Ge", "16b", 0.1108, 0.1251, 0.7493], ["S", "16b", 0.0257, 0.3748, 0.6223], ["S", "16b", 0.0349, 0.1235, 0.8661], ["S", "16b", 0.0418, 0.1267, 0.3738], ["S", "16b", 0.0498, 0.3753, 0.0922], ["S", "16b", 0.1143, 0.0443, 0.6422], ["S", "16b", 0.1139, 0.207, 0.6445], ["S", "16b", 0.1175, 0.0432, 0.1462], ["S", "16b", 0.1177, 0.2065, 0.144]], "relaxed_in": "r²SCAN+rVV10", "starting_structure": "a calculated one from the Materials Project"}, "ground_state": {"method": "r²SCAN+rVV10", "program": "dft", "energy_above_hull_meV_per_atom": 0, "magnetic_order": "none"}, "notes_on_the_results": {"notes": ["Without the coupling, neither edge is a threefold level that lies clear of the other bands, so no split-off energy is given.", "Spins at the valence edge: the band's two branches lie within 1 meV of each other. Near Γ they have no splitting that is linear in k, or one with a coefficient under 0.05 eV Å.", "Spins at the conduction edge: the band's two branches lie within 1 meV of each other. Near Γ they have no splitting that is linear in k, or one with a coefficient under 0.05 eV Å. The fit gives about 0.007, which is too small to be resolved here."]}, "run_times": {"this_property": ["r²SCAN single point, 2 runs (56 atoms): 19 s (2×2×2 k-mesh) and 31 s (3×3×3 k-mesh) on 16 vCPUs (Intel Xeon).", "r²SCAN single point with band energies, 2 runs (56 atoms, 2×2×2 k-mesh): 91 s (bands at 35 k-points) and 1.7 min (bands at 26 k-points) on 16 vCPUs.", "r²SCAN+SOC single point with band energies (56 atoms, 2×2×2 k-mesh, with a search for the band edges over many further k-points): 6.2 min on 16 vCPUs (AMD EPYC).", "Together these used 2.7 vCPU-hours."]}}